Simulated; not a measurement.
{"material": "Hg₀.₁₂₅Mg₀.₈₇₅S₀.₇₅Te₀.₂₅/InP on InP(110)", "family": "junctions between semiconductors of different families", "design": {"substrate": "InP", "face": "110", "first": "Hg0.125Mg0.875S0.75Te0.25", "second": "InP"}, "junction": "Hg₀.₁₂₅Mg₀.₈₇₅S₀.₇₅Te₀.₂₅/InP on InP(110)", "substrate": "InP", "face": "110", "method": "VASP. Each layer is strained to the substrate's lattice and relaxed in r²SCAN+rVV10. Its band edges are HSE06's, plus the shift that spin–orbit coupling gives the valence edge in r²SCAN. A superlattice of the two, relaxed in r²SCAN, lines them up. An alloy's conduction edge is the centre of its lowest unfolded valley. Its valence edge comes from the centre of its cell's three top levels, split again by the standard three-band formula, with its parents' calculated splitting under this strain and the cell's own strength of spin–orbit coupling.", "check_against_measurements": {"summary": "Against 14 measured junctions between families, the barrier for holes missed by 0.38 eV on average and by up to 0.75. Ten have germanium or its tin alloy as one side, six of them from one laboratory, and all ten steps came out too large in size. Only two join a III–V to a II–VI, and both came out about 0.2 eV too small. The other two, with silicon and copper chloride, came out 0.6 eV too small, and silicon-rich layers were left out of these rules after that was seen. Ten were measured on (001), where the offset depends on the interface's make-up, and all were calculated on (110). Barriers for electrons missed by 0.34 on average, their changes were no better than predicting none, and the gaps weren't scored.", "properties": {"barrier for holes": {"bar": "missed, with values 0.38 eV off on average against a bar of 0.34, though its error in a change is 0.17 where predicting no change has 0.49", "least_change_taken_as_resolved": "0.65 eV"}}, "failed": {"barrier for electrons": "an error in a change of 0.34 eV, against a bar of 0.17 and 0.33 for predicting no change"}}, "limits": "The atoms are at rest and the interfaces abrupt. Each layer is taken as coherent and uniform, whether or not it could be grown so. This method's gaps are mostly too small, by up to about 0.3 eV in cubic III–V compounds, 0.5 in cubic II–VI ones and 0.9 in ZnO, so it can close a narrow gap that is really open. Real interfaces between families mix and dope each other, which is left out. Against the centre of the top levels in cells of 256 atoms, in r²SCAN without spin–orbit coupling, an alloy's valence edge was mostly within 0.04 eV, but up to 0.12 too low in alloys of very unlike anions, whose highest, partly localised level lay up to 0.18 above it. The small cell also mixes the valleys, so the conduction edge can lie 0.3 eV above the cell's lowest level, and is then uncertain by about 0.1.", "definition": "A barrier is the step in energy that a carrier meets in passing from the first layer into the second, as the mean of the superlattice's two interfaces. For electrons it is the second layer's conduction edge less the first's, and for holes the first layer's valence edge less the second's.", "barriers_eV": {"HSE06": {"electrons": -0.284, "holes": -0.763}, "HSE06 with spin–orbit coupling": {"electrons": -0.284, "holes": -0.659}}, "alignment_as_calculated": "of type I, with both carriers in the second layer, though its smaller barrier is near enough to zero for the method's error to change the type", "first_layer": {"material": "Hg0.125Mg0.875S0.75Te0.25", "cell": "one special quasirandom structure of 32 atoms", "unstrained_a_by_Vegards_law_A": 5.875, "mean_strain_in_plane_percent": 0.17, "strain_along_growth_axis_percent": -0.15, "mean_tensile_stress_in_plane_GPa": 0.5, "mean_bond_lengths_A": {"Hg–S": 2.599, "Hg–Te": 2.763, "Mg–S": 2.474, "Mg–Te": 2.74}, "band_gap_eV": {"HSE06": 2.459, "HSE06 with spin–orbit coupling": 2.327}, "HSE06_valleys_above_conduction_edge_eV": {"Γ": [0.0], "X": [1.09, 1.13, 1.05], "Δ": [1.27, 1.29, 1.21], "L": [1.93, 1.88, 1.78, 1.81]}, "splitting_of_top_two_valence_bands_from_its_parents_under_this_strain_eV": 0.01, "small_cells_own_highest_level_above_the_valence_edge_eV": 0.47, "structure_before_relaxing": {"cell_A": [[8.323, 0.0, 0.0], [0.0, 11.77, 0.0], [0.0, 0.0, 8.3]], "symbols": ["Mg", "S", "Hg", "S", "Hg", "S", "Mg", "S", "Mg", "S", "Mg", "S", "Mg", "S", "Mg", "Te", "Mg", "S", "Mg", "S", "Mg", "S", "Mg", "Te", "Mg", "Te", "Mg", "S", "Mg", "S", "Mg", "Te"], "positions_A": [[0.0, 0.0, 1.038], [0.0, 1.471, 3.113], [2.081, 2.942, 3.113], [2.081, 4.414, 1.038], [0.0, 0.0, 5.188], [0.0, 1.471, 7.263], [2.081, 2.942, 7.263], [2.081, 4.414, 5.188], [0.0, 5.885, 1.038], [0.0, 7.356, 3.113], [2.081, 8.828, 3.113], [2.081, 10.299, 1.038], [0.0, 5.885, 5.188], [0.0, 7.356, 7.263], [2.081, 8.828, 7.263], [2.081, 10.299, 5.188], [4.161, 0.0, 1.038], [4.161, 1.471, 3.113], [6.242, 2.942, 3.113], [6.242, 4.414, 1.038], [4.161, 0.0, 5.188], [4.161, 1.471, 7.263], [6.242, 2.942, 7.263], [6.242, 4.414, 5.188], [4.161, 5.885, 1.038], [4.161, 7.356, 3.113], [6.242, 8.828, 3.113], [6.242, 10.299, 1.038], [4.161, 5.885, 5.188], [4.161, 7.356, 7.263], [6.242, 8.828, 7.263], [6.242, 10.299, 5.188]]}, "structure_after_relaxing": {"cell_A": [[8.323, 0.0, 0.0], [0.0, 11.77, 0.0], [0.0, 0.0, 8.296]], "symbols": ["Mg", "S", "Hg", "S", "Hg", "S", "Mg", "S", "Mg", "S", "Mg", "S", "Mg", "S", "Mg", "Te", "Mg", "S", "Mg", "S", "Mg", "S", "Mg", "Te", "Mg", "Te", "Mg", "S", "Mg", "S", "Mg", "Te"], "positions_A": [[0.01, -0.018, 1.021], [-0.03, 1.511, 2.971], [2.072, 3.024, 3.071], [2.053, 4.438, 0.909], [-0.007, 0.228, 5.237], [0.038, 1.566, 7.444], [2.063, 2.936, 7.267], [2.025, 4.429, 5.274], [-0.002, 5.799, 1.028], [0.022, 7.303, 3.015], [1.915, 8.851, 2.887], [2.059, 10.364, 0.994], [0.145, 6.066, 5.19], [0.022, 7.323, 7.355], [2.082, 8.699, 7.483], [2.157, 10.279, 5.213], [4.151, -0.036, 1.033], [4.198, 1.491, 3.002], [6.245, 2.869, 2.933], [6.279, 4.375, 1.006], [4.163, 0.367, 5.184], [4.123, 1.526, 7.361], [6.251, 2.788, 7.444], [6.286, 4.375, 5.218], [4.178, 5.641, 0.865], [4.146, 7.293, 3.028], [6.414, 8.829, 2.911], [6.267, 10.345, 0.991], [3.999, 5.873, 5.363], [4.142, 7.308, 7.353], [6.243, 8.665, 7.457], [6.16, 10.272, 5.22]]}}, "second_layer": {"material": "InP", "cell": "four atoms", "unstrained_a_by_Vegards_law_A": 5.885, "mean_strain_in_plane_percent": 0.0, "strain_along_growth_axis_percent": -0.0, "mean_tensile_stress_in_plane_GPa": -0.0, "mean_bond_lengths_A": {"In–P": 2.548}, "band_gap_eV": {"HSE06": 1.411, "HSE06 with spin–orbit coupling": 1.384}, "HSE06_valleys_above_conduction_edge_eV": {"Γ": [0.0], "L": [0.81, 0.81, 0.81, 0.81], "X": [0.97, 0.97, 0.97], "Δ": [1.04, 1.04, 1.04]}, "r2SCAN_splitting_of_top_two_valence_bands_eV": 0.0, "structure_before_relaxing": {"cell_A": [[4.161, 0.0, 0.0], [0.0, 5.885, 0.0], [0.0, 0.0, 4.161]], "symbols": ["In", "P", "In", "P"], "positions_A": [[0.0, 0.0, 1.04], [0.0, 1.471, 3.121], [2.081, 2.942, 3.121], [2.081, 4.414, 1.04]]}, "structure_after_relaxing": {"cell_A": [[4.161, 0.0, 0.0], [0.0, 5.885, 0.0], [0.0, 0.0, 4.161]], "symbols": ["In", "P", "In", "P"], "positions_A": [[0.0, 0.0, 1.04], [0.0, 1.471, 3.121], [2.081, 2.942, 3.121], [2.081, 4.414, 1.04]]}}, "superlattice_before_relaxing": {"cell_A": [[8.323, 0.0, 0.0], [0.0, 11.77, 0.0], [0.0, 0.0, 33.237]], "symbols": ["Mg", "S", "Hg", "S", "Hg", "S", "Mg", "S", "Mg", "S", "Mg", "S", "Mg", "S", "Mg", "Te", "Mg", "S", "Mg", "S", "Mg", "S", "Mg", "Te", "Mg", "Te", "Mg", "S", "Mg", "S", "Mg", "Te", "Mg", "S", "Hg", "S", "Hg", "S", "Mg", "S", "Mg", "S", "Mg", "S", "Mg", "S", "Mg", "Te", "Mg", "S", "Mg", "S", "Mg", "S", "Mg", "Te", "Mg", "Te", "Mg", "S", "Mg", "S", "Mg", "Te", "In", "P", "In", "P", "In", "P", "In", "P", "In", "P", "In", "P", "In", "P", "In", "P", "In", "P", "In", "P", "In", "P", "In", "P", "In", "P", "In", "P", "In", "P", "In", "P", "In", "P", "In", "P", "In", "P", "In", "P", "In", "P", "In", "P", "In", "P", "In", "P", "In", "P", "In", "P", "In", "P", "In", "P", "In", "P", "In", "P", "In", "P", "In", "P"], "positions_A": [[0.01, 11.752, 1.021], [8.293, 1.511, 2.971], [2.072, 3.024, 3.071], [2.053, 4.438, 0.909], [8.316, 0.228, 5.237], [0.038, 1.566, 7.444], [2.063, 2.936, 7.267], [2.025, 4.429, 5.274], [8.321, 5.799, 1.028], [0.022, 7.303, 3.015], [1.915, 8.851, 2.887], [2.059, 10.364, 0.994], [0.145, 6.066, 5.19], [0.022, 7.323, 7.355], [2.082, 8.699, 7.483], [2.157, 10.279, 5.213], [4.151, 11.734, 1.033], [4.198, 1.491, 3.002], [6.245, 2.869, 2.933], [6.279, 4.375, 1.006], [4.163, 0.367, 5.184], [4.123, 1.526, 7.361], [6.251, 2.788, 7.444], [6.286, 4.375, 5.218], [4.178, 5.641, 0.865], [4.146, 7.293, 3.028], [6.414, 8.829, 2.911], [6.267, 10.345, 0.991], [3.999, 5.873, 5.363], [4.142, 7.308, 7.353], [6.243, 8.665, 7.457], [6.16, 10.272, 5.22], [0.01, 11.752, 9.316], [8.293, 1.511, 11.267], [2.072, 3.024, 11.367], [2.053, 4.438, 9.205], [8.316, 0.228, 13.533], [0.038, 1.566, 15.74], [2.063, 2.936, 15.563], [2.025, 4.429, 13.57], [8.321, 5.799, 9.324], [0.022, 7.303, 11.311], [1.915, 8.851, 11.183], [2.059, 10.364, 9.289], [0.145, 6.066, 13.486], [0.022, 7.323, 15.651], [2.082, 8.699, 15.778], [2.157, 10.279, 13.508], [4.151, 11.734, 9.329], [4.198, 1.491, 11.298], [6.245, 2.869, 11.229], [6.279, 4.375, 9.302], [4.163, 0.367, 13.48], [4.123, 1.526, 15.657], [6.251, 2.788, 15.74], [6.286, 4.375, 13.514], [4.178, 5.641, 9.16], [4.146, 7.293, 11.324], [6.414, 8.829, 11.207], [6.267, 10.345, 9.286], [3.999, 5.873, 13.659], [4.142, 7.308, 15.648], [6.243, 8.665, 15.753], [6.16, 10.272, 13.516], [0.0, 0.0, 17.632], [0.0, 1.471, 19.712], [2.081, 2.942, 19.712], [2.081, 4.414, 17.632], [0.0, 0.0, 21.793], [0.0, 1.471, 23.874], [2.081, 2.942, 23.874], [2.081, 4.414, 21.793], [0.0, 0.0, 25.954], [0.0, 1.471, 28.035], [2.081, 2.942, 28.035], [2.081, 4.414, 25.954], [0.0, 0.0, 30.116], [0.0, 1.471, 32.196], [2.081, 2.942, 32.196], [2.081, 4.414, 30.116], [0.0, 5.885, 17.632], [0.0, 7.356, 19.712], [2.081, 8.828, 19.712], [2.081, 10.299, 17.632], [0.0, 5.885, 21.793], [0.0, 7.356, 23.874], [2.081, 8.828, 23.874], [2.081, 10.299, 21.793], [0.0, 5.885, 25.954], [0.0, 7.356, 28.035], [2.081, 8.828, 28.035], [2.081, 10.299, 25.954], [0.0, 5.885, 30.116], [0.0, 7.356, 32.196], [2.081, 8.828, 32.196], [2.081, 10.299, 30.116], [4.161, 0.0, 17.632], [4.161, 1.471, 19.712], [6.242, 2.942, 19.712], [6.242, 4.414, 17.632], [4.161, 0.0, 21.793], [4.161, 1.471, 23.874], [6.242, 2.942, 23.874], [6.242, 4.414, 21.793], [4.161, 0.0, 25.954], [4.161, 1.471, 28.035], [6.242, 2.942, 28.035], [6.242, 4.414, 25.954], [4.161, 0.0, 30.116], [4.161, 1.471, 32.196], [6.242, 2.942, 32.196], [6.242, 4.414, 30.116], [4.161, 5.885, 17.632], [4.161, 7.356, 19.712], [6.242, 8.828, 19.712], [6.242, 10.299, 17.632], [4.161, 5.885, 21.793], [4.161, 7.356, 23.874], [6.242, 8.828, 23.874], [6.242, 10.299, 21.793], [4.161, 5.885, 25.954], [4.161, 7.356, 28.035], [6.242, 8.828, 28.035], [6.242, 10.299, 25.954], [4.161, 5.885, 30.116], [4.161, 7.356, 32.196], [6.242, 8.828, 32.196], [6.242, 10.299, 30.116]]}, "superlattice_after_relaxing": {"cell_A": [[8.323, 0.0, 0.0], [0.0, 11.77, 0.0], [0.0, 0.0, 33.237]], "symbols": ["Mg", "S", "Hg", "S", "Hg", "S", "Mg", "S", "Mg", "S", "Mg", "S", "Mg", "S", "Mg", "Te", "Mg", "S", "Mg", "S", "Mg", "S", "Mg", "Te", "Mg", "Te", "Mg", "S", "Mg", "S", "Mg", "Te", "Mg", "S", "Hg", "S", "Hg", "S", "Mg", "S", "Mg", "S", "Mg", "S", "Mg", "S", "Mg", "Te", "Mg", "S", "Mg", "S", "Mg", "S", "Mg", "Te", "Mg", "Te", "Mg", "S", "Mg", "S", "Mg", "Te", "In", "P", "In", "P", "In", "P", "In", "P", "In", "P", "In", "P", "In", "P", "In", "P", "In", "P", "In", "P", "In", "P", "In", "P", "In", "P", "In", "P", "In", "P", "In", "P", "In", "P", "In", "P", "In", "P", "In", "P", "In", "P", "In", "P", "In", "P", "In", "P", "In", "P", "In", "P", "In", "P", "In", "P", "In", "P", "In", "P", "In", "P", "In", "P"], "positions_A": [[0.011, 11.739, 1.038], [8.294, 1.48, 2.98], [2.074, 2.981, 3.109], [2.05, 4.413, 0.945], [8.305, 0.166, 5.234], [0.03, 1.524, 7.431], [2.057, 2.886, 7.285], [2.039, 4.387, 5.306], [8.313, 5.796, 1.059], [0.027, 7.245, 3.067], [1.911, 8.781, 2.852], [2.056, 10.334, 0.98], [0.147, 5.991, 5.216], [0.022, 7.289, 7.339], [2.087, 8.656, 7.439], [2.162, 10.237, 5.17], [4.157, 11.691, 1.1], [4.196, 1.458, 3.045], [6.243, 2.807, 2.879], [6.278, 4.353, 0.965], [4.166, 0.33, 5.206], [4.126, 1.49, 7.365], [6.254, 2.76, 7.421], [6.286, 4.316, 5.175], [4.179, 5.645, 0.841], [4.138, 7.233, 3.044], [6.414, 8.737, 2.884], [6.274, 10.321, 1.014], [4.015, 5.827, 5.381], [4.149, 7.272, 7.356], [6.245, 8.626, 7.421], [6.146, 10.219, 5.179], [0.018, 11.7, 9.284], [8.293, 1.459, 11.229], [2.074, 2.972, 11.333], [2.055, 4.415, 9.192], [8.3, 0.175, 13.498], [0.024, 1.555, 15.704], [2.062, 2.936, 15.554], [2.035, 4.371, 13.534], [8.316, 5.762, 9.289], [0.022, 7.253, 11.281], [1.913, 8.802, 11.161], [2.059, 10.304, 9.258], [0.149, 5.969, 13.424], [0.028, 7.282, 15.545], [2.076, 8.664, 15.72], [2.156, 10.253, 13.465], [4.149, 11.667, 9.295], [4.202, 1.438, 11.249], [6.248, 2.809, 11.174], [6.276, 4.344, 9.273], [4.167, 0.326, 13.424], [4.118, 1.517, 15.578], [6.233, 2.793, 15.745], [6.29, 4.3, 13.468], [4.182, 5.622, 9.171], [4.143, 7.244, 11.358], [6.413, 8.773, 11.172], [6.272, 10.292, 9.255], [4.015, 5.792, 13.686], [4.138, 7.284, 15.646], [6.249, 8.613, 15.696], [6.148, 10.226, 13.468], [0.004, -0.045, 17.719], [-0.005, 1.526, 19.724], [2.077, 3.001, 19.695], [2.085, 4.415, 17.581], [-0.001, 0.065, 21.812], [0.001, 1.535, 23.891], [2.08, 3.007, 23.881], [2.08, 4.468, 21.789], [0.001, 0.064, 25.971], [0.002, 1.532, 28.054], [2.081, 3.009, 28.055], [2.08, 4.473, 25.967], [0.004, 0.064, 30.14], [-0.001, 1.456, 32.257], [2.077, 2.875, 32.113], [2.087, 4.483, 30.141], [0.006, 5.833, 17.712], [-0.004, 7.431, 19.701], [2.077, 8.911, 19.739], [2.076, 10.292, 17.61], [0.0, 5.95, 21.79], [0.001, 7.413, 23.885], [2.08, 8.887, 23.9], [2.079, 10.364, 21.826], [0.001, 5.946, 25.975], [0.001, 7.409, 28.068], [2.08, 8.887, 28.051], [2.08, 10.362, 25.977], [0.002, 5.963, 30.178], [-0.003, 7.36, 32.315], [2.078, 8.791, 32.123], [2.085, 10.36, 30.131], [4.152, -0.044, 17.677], [4.164, 1.526, 19.691], [6.243, 3.014, 19.739], [6.234, 4.426, 17.635], [4.16, 0.067, 21.793], [4.16, 1.532, 23.885], [6.242, 3.003, 23.899], [6.241, 4.475, 21.823], [4.161, 0.064, 25.975], [4.161, 1.529, 28.067], [6.243, 3.004, 28.055], [6.243, 4.474, 25.976], [4.16, 0.078, 30.172], [4.166, 1.453, 32.316], [6.249, 2.879, 32.088], [6.239, 4.488, 30.13], [4.153, 5.839, 17.781], [4.162, 7.442, 19.742], [6.242, 8.925, 19.715], [6.242, 10.292, 17.568], [4.159, 5.946, 21.809], [4.16, 7.417, 23.887], [6.242, 8.886, 23.892], [6.242, 10.363, 21.816], [4.161, 5.941, 25.961], [4.162, 7.418, 28.031], [6.244, 8.888, 28.052], [6.243, 10.361, 25.973], [4.162, 5.978, 30.125], [4.17, 7.368, 32.248], [6.25, 8.809, 32.13], [6.241, 10.368, 30.131]]}, "run_times": ["r²SCAN+rVV10 relaxation of a strained layer in VASP, 2 runs (4 to 32 atoms): 53 to 3,365 s each on 16 vCPUs (Intel Xeon).", "r²SCAN and HSE06 levels of a strained layer in VASP, 2 runs (4 to 32 atoms): 90 to 1,183 s each on 16 vCPUs (Intel Xeon).", "r²SCAN levels of a strained layer, without and with spin–orbit coupling, in VASP, 2 runs (4 to 32 atoms): 52 to 648 s each on 16 vCPUs (AMD EPYC, Intel Xeon).", "r²SCAN relaxation of the superlattice in VASP (128 atoms): 1,554 s on 60 vCPUs (Intel Xeon)."]}